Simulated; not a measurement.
{"formula": "MgVNi2", "space_group": "P4/mmm", "property": "relaxed structure and formation energy", "method": {"name": "r²SCAN", "program": "dft", "known_error": "On magnetic metals in our tests, it missed measured formation enthalpies by 0.08 eV per atom and volumes by 2% on average. Its competing phases and elements may have used any of our builds. Put on one zero, their energies agreed within 0.13 meV per atom in nine of ten, but about one magnetic run in fifty ended in another state."}, "notes": ["A learned potential took the relaxation's first steps, and DFT finished it. No distortion of lower symmetry was looked for, except any that an order of spins or orbitals brings, so the crystal may be unstable against one.", "The hull is built from a list of measured and predicted phases of these elements, in the same method. Most of those were relaxed by a learned potential and then loosely by DFT, which in a few left the potential's cell as it was.", "In our tests the cohesive energies of 22 transition metals missed by 0.4 eV per atom on average, and a compound carries its elements' errors in proportion.", "The states at the Fermi level are averaged over about 0.1 eV.", "The formation energy is relative to hcp Mg, bcc V and ferromagnetic fcc Ni.", "Our list of phases has no other structure of this formula, so none was compared."], "caution": "Some of these results are doubtful; see the notes after them.", "values": {"formation_energy_eV_per_atom": -0.113, "energy_above_hull_meV_per_atom": 72, "cohesive_energy_eV_per_atom": 4.04, "band_gap_eV": 0.0, "states_at_fermi_level_per_eV_per_atom": 0.63, "unenhanced_sommerfeld_coefficient_mJ_per_K2_per_mol_of_atoms": 1.49, "density_g_per_cm3": 6.01, "volume_Å3_per_atom": 13.31, "magnetic_order": "antiferromagnetic", "kind_of_order_is_decided_in_this_method": true, "net_moment_μB_per_formula_unit": 0.0, "dimensions_of_bonding": 3, "is_polar": false, "nearest_neighbours_Å": {"V–Ni": 2.43, "Mg–Ni": 2.76}, "neighbours": {"Mg": "8 Ni at 2.76 Å, 4 Mg at 2.94 Å and 2 V at 3.09 Å", "V": "8 Ni at 2.43 Å, 4 V at 2.94 Å and 2 Mg at 3.09 Å", "Ni": "4 V at 2.43 Å, 5 Ni (1 at 2.52 and 4 at 2.94 Å) and 4 Mg at 2.76 Å"}, "lowest_mixture_of_other_formulas": [{"formula": "VNi2", "space_group": "Immm", "share_of_atoms": 0.5, "formation_energy_eV_per_atom": -0.226, "structure_is_from": "the Materials Project"}, {"formula": "Mg3VNi2", "space_group": "Fd-3m", "share_of_atoms": 0.5, "formation_energy_eV_per_atom": -0.146, "structure_is_by_analogy": true}], "energy_above_that_mixture_meV_per_atom": 72}, "structure": {"cell": {"a": 2.937, "c": 6.171}, "sites": [["Mg", "1a", 0, 0, 0], ["V", "1b", 0, 0, 0.5], ["Ni", "2h", 0.5, 0.5, 0.2958]], "relaxed_in": "r²SCAN", "before_relaxation": {"source": "a calculated one from the Alexandria database", "space_group": "P4/mmm", "cell": {"a": 2.952, "c": 6.225}, "sites": [["Mg", "1a", 0, 0, 0], ["V", "1b", 0, 0, 0.5], ["Ni", "2h", 0.5, 0.5, 0.2928]]}}, "notes_on_the_results": {"notes": ["Only some starts reach its moments, and DFT often gives such a metal moments that the real one lacks, so this one's may not be real."]}, "run_times": {"relaxation_and_ground_state": ["The learned potential PET-OMat, first guess at the structure, which DFT may not use (4 atoms): 12 s on 4 vCPUs (AMD EPYC).", "r²SCAN single point, 12 runs: from 5 s (4 atoms, 192 k-points, spin-polarised) to 25 s (8 atoms, 392 k-points, spin-polarised, light settings) on 4 vCPUs (AMD EPYC), summing to 2.5 min.", "r²SCAN single point (8 atoms, 2,016 k-points, spin-polarised): 18 s on 16 vCPUs (AMD EPYC).", "r²SCAN relaxation, 3 runs (4 atoms, 648 k-points): from 12 s (spin-polarised, 4 steps) to 21 s (spin-polarised, 5 steps) on 4 vCPUs (AMD EPYC), summing to 45 s.", "r²SCAN relaxation, 3 runs: from 10 s (4 atoms, 4,032 k-points, 4 steps) to 35 s (8 atoms, 2,016 k-points, spin-polarised, 5 steps) on 16 vCPUs (AMD EPYC), summing to 56 s.", "r²SCAN single point with band energies (8 atoms, 2,016 k-points, bands at 207 k-points, spin-polarised): 18 s on 16 vCPUs (AMD EPYC).", "Together these used 39 vCPU-minutes."]}}